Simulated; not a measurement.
{"formula": "C2H2N8O3Pb", "space_group": "C2/c", "property": "phonon spectrum", "method": {"name": "harmonic phonons by finite displacements in r²SCAN+rVV10", "program": "The DFT code for the forces and phonopy 4.13 for the interpolation, with our own scripts for the force constants and sums", "known_error": "In our tests of r²SCAN on insulators without moments, the highest optical frequency at Γ, without any longitudinal shift, was typically 1.3% from the measured one (91 crystals) and the entropy at 298 K 1.2% (62), with nine in ten within about 6 and 4%, but one soft polar mode was 30% too low."}, "notes": ["The force constants are from frozen waves at 6 distinct wavevectors, on a superlattice that is at least 12 Å across.", "The LO–TO splitting is from Born charges and ε∞ found by perturbation theory with r²SCAN.", "The optical frequencies at Γ are without the shift of the longitudinal modes.", "The sums over the modes are given whether or not the crystal survives to each temperature, and leave out anharmonicity and thermal expansion.", "An instability between the calculated wavevectors could be missed, as could a weak one to a uniform strain.", "The Debye temperature is that of a Debye spectrum with the same mean frequency, and can lie far from the usual one, which rests on the sound waves.", "The dispersion's lines are in the reciprocal axes of the conventional cell, and run from Γ up to the wave that doubles the primitive cell. A point with * is interpolated, which is least sure for the lowest branches, and can make a real mode imaginary. At ζ = 0 the longitudinal modes have their shift for that direction. Only the lowest and the highest modes are listed, and … stands for the rest.", "Wavevectors q are in the reciprocal axes of the conventional cell.", "The vibrations are calculated without spin–orbit coupling, which can shift them with such heavy atoms.", "The remaining notes are on the crystal's structure and ground state.", "The gap in r²SCAN+rVV10 is typically 20 to 30% too narrow, by our tests."], "values": {"has_imaginary_modes": false, "highest_frequency_cm-1": 3542, "optical_frequencies_at_gamma_cm-1": [51, 53, 55, 73, 78, 79, 84, 85, 95, 109, 117, 126, 127, 133, 145, 148, 160, 168, 180, 181, 183, 187, 204, 207, 218, 288, 289, 309, 318, 327, 350, 367, 386, 420, 420, 444, 456, 515, 527, 528, 559, 573, 579, 622, 640, 647, 650, 684, 691, 706, 714, 724, 725, 746, 748, 752, 758, 801, 807, 1017, 1022, 1023, 1025, 1072, 1074, 1134, 1135, 1158, 1159, 1169, 1170, 1179, 1180, 1258, 1261, 1263, 1265, 1312, 1314, 1384, 1386, 1435, 1436, 1477, 1484, 1632, 1634, 1646, 1668, 3494, 3503, 3529, 3532], "highest_longitudinal_frequency_at_gamma_cm-1": 3542, "frequencies_at_zone_boundary_cm-1": {"q = (0, 0, 1/2)": [36, 36, 55, 55, 68, 68, 77, 77, 97, 97, 111, 111, 116, 116, 131, 131, 139, 139, 150, 150, 167, 167, 180, 180, 196, 196, 230, 230, 287, 287, 318, 318, 328, 328, 380, 380, 416, 416, 448, 448, 528, 528, 546, 546, 572, 572, 634, 634, 644, 644, 688, 688, 710, 710, 724, 724, 747, 747, 757, 757, 804, 804, 1018, 1018, 1025, 1025, 1079, 1079, 1131, 1131, 1160, 1160, 1169, 1169, 1177, 1177, 1262, 1262, 1266, 1266, 1312, 1312, 1385, 1385, 1438, 1438, 1479, 1479, 1633, 1633, 1657, 1657, 3499, 3499, 3537, 3537], "q = (1/2, 1/2, 0)": [36, 50, 51, 60, 61, 66, 67, 72, 79, 81, 102, 108, 117, 119, 122, 129, 142, 145, 153, 161, 173, 177, 188, 190, 195, 199, 207, 208, 286, 290, 316, 316, 328, 337, 375, 390, 420, 423, 445, 450, 516, 518, 528, 566, 571, 581, 624, 637, 648, 655, 687, 688, 710, 711, 724, 725, 747, 747, 755, 756, 803, 804, 1019, 1020, 1024, 1024, 1073, 1074, 1135, 1136, 1159, 1159, 1169, 1170, 1179, 1179, 1260, 1263, 1264, 1264, 1313, 1313, 1385, 1386, 1437, 1441, 1479, 1480, 1633, 1634, 1646, 1666, 3495, 3510, 3532, 3533], "q = (1, 0, 0)": [37, 41, 47, 48, 58, 70, 73, 84, 85, 86, 96, 106, 108, 126, 129, 134, 134, 137, 145, 153, 165, 171, 174, 189, 197, 207, 207, 223, 292, 301, 315, 316, 333, 334, 373, 398, 418, 426, 438, 454, 510, 515, 531, 570, 574, 580, 625, 634, 644, 669, 684, 689, 709, 714, 723, 725, 747, 747, 757, 757, 803, 806, 1017, 1022, 1023, 1025, 1071, 1077, 1134, 1137, 1159, 1160, 1170, 1170, 1179, 1180, 1261, 1264, 1265, 1268, 1311, 1316, 1384, 1388, 1434, 1455, 1477, 1484, 1633, 1634, 1649, 1667, 3495, 3503, 3533, 3533], "q = (1, 0, 1/2)": [40, 40, 49, 49, 68, 68, 74, 74, 97, 97, 102, 102, 120, 120, 124, 124, 135, 135, 154, 154, 171, 171, 178, 178, 199, 199, 214, 214, 304, 304, 320, 320, 327, 327, 384, 384, 414, 414, 446, 446, 517, 517, 550, 550, 582, 582, 628, 628, 652, 652, 687, 687, 711, 711, 724, 724, 747, 747, 757, 757, 803, 803, 1019, 1019, 1025, 1025, 1080, 1080, 1131, 1131, 1160, 1160, 1169, 1169, 1181, 1181, 1262, 1262, 1264, 1264, 1311, 1311, 1385, 1385, 1444, 1444, 1476, 1476, 1634, 1634, 1657, 1657, 3498, 3498, 3531, 3531], "q = (1/2, 1/2, 1/2)": [47, 48, 54, 56, 63, 64, 73, 78, 92, 97, 101, 114, 115, 121, 126, 139, 141, 145, 155, 159, 167, 180, 183, 187, 193, 199, 209, 228, 271, 306, 314, 320, 321, 340, 369, 388, 411, 419, 445, 449, 516, 525, 545, 550, 573, 581, 628, 633, 638, 650, 687, 688, 710, 712, 724, 724, 747, 747, 754, 758, 801, 806, 1018, 1019, 1025, 1025, 1078, 1080, 1130, 1132, 1160, 1160, 1169, 1169, 1177, 1179, 1260, 1261, 1263, 1265, 1310, 1313, 1385, 1386, 1438, 1441, 1476, 1478, 1633, 1633, 1654, 1655, 3500, 3501, 3533, 3533]}, "dispersion_cm-1": {"(ζ, 0, 0)": {"ζ = 0": [0, 0, 0, 51, 53, 58, 73, 78, 79, 84, 95, 101, 117, 124, 126, 127, 133, "…", 1668, 3494, 3503, 3532, 3535], "ζ = 1/2*": [24, 30, 49, 52, 62, 69, 74, 75, 81, 83, 102, 104, 113, 121, 122, "…", 1668, 3495, 3503, 3533, 3534], "ζ = 1": [37, 41, 47, 48, 58, 70, 73, 84, 85, 86, 96, 106, 108, 126, 129, "…", 1667, 3495, 3503, 3533, 3533]}, "(0, ζ, 0)": {"ζ = 0": [0, 0, 0, 51, 53, 55, 73, 79, 83, 85, 95, 109, 117, 118, 126, 133, 138, "…", 1668, 3494, 3518, 3529, 3532], "ζ = 1/2*": [34, 46, 51, 56, 59, 59, 69, 72, 77, 83, 98, 102, 120, 121, 130, "…", 1666, 3495, 3512, 3531, 3533], "ζ = 1": [37, 41, 47, 48, 58, 70, 73, 84, 85, 86, 96, 106, 108, 126, 129, "…", 1667, 3495, 3503, 3533, 3533]}, "(0, 0, ζ)": {"ζ = 0": [0, 0, 0, 51, 53, 73, 78, 79, 84, 84, 95, 101, 116, 117, 126, 127, 134, "…", 1668, 3494, 3503, 3532, 3542], "ζ = 1/4*": [18, 38, 47, 55, 56, 70, 76, 79, 91, 94, 101, 105, 115, 117, 126, "…", 1665, 3496, 3502, 3534, 3541], "ζ = 1/2": [36, 36, 55, 55, 68, 68, 77, 77, 97, 97, 111, 111, 115, 115, 131, 131, 139, 139, 150, 150, 167, 167, 180, 180, 196, 196, 230, 230, 287, 287, "…", 1479, 1479, 1633, 1633, 1657, 1657, 3499, 3499, 3537, 3537]}}, "density_of_states": {"bin_width_cm-1": 200, "percent_of_modes": [26, 11, 10, 15, 2, 15, 8, 4, 4, 0, 0, 0, 0, 0, 0, 0, 0, 4]}, "mean_frequency_cm-1": 781, "mean_frequency_by_element_cm-1": {"Pb": 64, "C": 944, "O": 424, "N": 746, "H": 1653}, "debye_temperature_of_the_mean_frequency_K": 1499, "widest_gap_cm-1": 1826, "branch_groups": [{"branches": 28, "range_cm-1": [0, 234], "kinetic_energy_percent": {"N": 42, "O": 29, "Pb": 21}}, {"branches": 6, "range_cm-1": [271, 350], "kinetic_energy_percent": {"O": 60, "N": 31}}, {"branches": 2, "range_cm-1": [367, 398], "kinetic_energy_percent": {"N": 43, "O": 42, "C": 11}}, {"branches": 2, "range_cm-1": [411, 426], "kinetic_energy_percent": {"N": 78, "O": 11}}, {"branches": 2, "range_cm-1": [438, 456], "kinetic_energy_percent": {"N": 59, "C": 28, "O": 11}}, {"branches": 6, "range_cm-1": [510, 584], "kinetic_energy_percent": {"H": 62, "O": 17, "N": 16}}, {"branches": 4, "range_cm-1": [622, 672], "kinetic_energy_percent": {"H": 44, "N": 35, "O": 14}}, {"branches": 2, "range_cm-1": [684, 693], "kinetic_energy_percent": {"N": 78, "C": 17}}, {"branches": 2, "range_cm-1": [706, 714], "kinetic_energy_percent": {"N": 86, "C": 11}}, {"branches": 2, "range_cm-1": [723, 725], "kinetic_energy_percent": {"N": 81, "C": 19}}, {"branches": 4, "range_cm-1": [746, 763], "kinetic_energy_percent": {"N": 42, "O": 31, "C": 27}}, {"branches": 2, "range_cm-1": [801, 808], "kinetic_energy_percent": {"O": 51, "N": 43}}, {"branches": 4, "range_cm-1": [1017, 1025], "kinetic_energy_percent": {"N": 88, "C": 12}}, {"branches": 2, "range_cm-1": [1071, 1081], "kinetic_energy_percent": {"N": 81, "C": 18}}, {"branches": 2, "range_cm-1": [1130, 1137], "kinetic_energy_percent": {"N": 99}}, {"branches": 2, "range_cm-1": [1158, 1160], "kinetic_energy_percent": {"N": 99}}, {"branches": 2, "range_cm-1": [1169, 1170], "kinetic_energy_percent": {"N": 100}}, {"branches": 2, "range_cm-1": [1177, 1183], "kinetic_energy_percent": {"N": 69, "C": 28}}, {"branches": 4, "range_cm-1": [1258, 1268], "kinetic_energy_percent": {"N": 88}}, {"branches": 2, "range_cm-1": [1309, 1316], "kinetic_energy_percent": {"N": 61, "C": 29, "O": 10}}, {"branches": 2, "range_cm-1": [1384, 1388], "kinetic_energy_percent": {"N": 52, "C": 45}}, {"branches": 2, "range_cm-1": [1434, 1455], "kinetic_energy_percent": {"N": 72, "C": 20}}, {"branches": 2, "range_cm-1": [1475, 1484], "kinetic_energy_percent": {"N": 54, "C": 40}}, {"branches": 2, "range_cm-1": [1632, 1634], "kinetic_energy_percent": {"C": 90}}, {"branches": 2, "range_cm-1": [1646, 1668], "kinetic_energy_percent": {"H": 92}}, {"branches": 2, "range_cm-1": [3494, 3518], "kinetic_energy_percent": {"H": 96}}, {"branches": 2, "range_cm-1": [3529, 3542], "kinetic_energy_percent": {"H": 92}}], "zero_point_energy_meV_per_atom": 145.3, "vibrational_free_energy_meV_per_atom": {"50 K": 145, "100 K": 143, "200 K": 135, "298 K": 122, "600 K": 57, "1000 K": -73}, "vibrational_entropy_J_per_K_mol_atoms": {"50 K": 1.9, "100 K": 5.1, "200 K": 10.5, "298 K": 15.0, "600 K": 26.0, "1000 K": 36.3}, "isochoric_heat_capacity_J_per_K_mol_atoms": {"50 K": 3.2, "100 K": 6.1, "200 K": 9.8, "298 K": 12.8, "600 K": 18.6, "1000 K": 21.7}, "isochoric_specific_heat_at_298_K_J_per_g_K": 0.519, "mean_on_site_force_constant_N_per_m": {"Pb": 68, "C": 822, "O": 385, "N": 633, "H": 266}, "rms_displacement_along_one_axis_at_298_K_Å": {"Pb": 0.116, "C": 0.103, "O": 0.137, "N": 0.117, "H": 0.187}, "rms_displacement_along_one_axis_at_0_K_Å": {"Pb": 0.039, "C": 0.056, "O": 0.071, "N": 0.061, "H": 0.147}, "rms_displacement_by_axis_at_298_K_Å": {"Pb": {"a": 0.104, "b": 0.122, "c": 0.115}, "C": {"a": 0.089, "b": 0.125, "c": 0.088}, "O": {"a": 0.145, "b": 0.139, "c": 0.128}, "N": {"a": 0.103, "b": 0.147, "c": 0.095}, "H": {"a": 0.211, "b": 0.172, "c": 0.178}}}, "structure": {"cell": {"a": 14.314, "b": 6.464, "c": 8.454, "beta": 121.34}, "sites": [["Pb", "4e", 0, 0.1003, 0.25], ["C", "8f", 0.2421, 0.2382, 0.91], ["O", "4e", 0, 0.481, 0.25], ["O", "8f", 0.0744, 0.2109, 0.0239], ["N", "8f", 0.1483, 0.1992, 0.753], ["N", "8f", 0.1708, 0.2026, 0.6185], ["N", "8f", 0.1789, 0.2428, 0.1317], ["N", "8f", 0.2252, 0.2623, 0.3148], ["H", "8f", 0.0179, 0.4258, 0.853]], "relaxed_in": "r²SCAN+rVV10", "starting_structure": "a measured one from the Crystallography Open Database"}, "ground_state": {"method": "r²SCAN+rVV10", "program": "dft", "energy_above_hull_meV_per_atom": 492, "magnetic_order": "none"}, "notes_on_the_results": {"notes": ["The zone's boundary is listed only where a wave doubles the cell. The softest mode there has 72% of its kinetic energy on Pb and 17% on N, and moves the atoms mostly along b. Pb moves furthest."]}, "run_times": {"this_property": ["r²SCAN+rVV10 single point, 221 runs: from 9 s (32 atoms, 64 k-points) to 48 s (64 atoms, 32 k-points) on 16 vCPUs, summing to 86 min.", "r²SCAN DFPT permittivity and Born charges with their ground state (32 atoms, 36 k-points, further k-points of its own for the field's response): 13 s on 16 vCPUs (AMD EPYC).", "phonopy, phonon spectrum and thermal properties from given force constants (32 atoms): 63 s on 4 vCPUs (Intel Xeon).", "phonopy, phonon density of states from given force constants (32 atoms): 24 s on 4 vCPUs (Intel Xeon).", "phonopy, phonon dispersion from given force constants (32 atoms): 2 s on 4 vCPUs (Intel Xeon).", "Together these used 23 vCPU-hours."]}}